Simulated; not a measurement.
{"property": "how strain changes a hop's barrier", "host": "cuprite Cu2O", "formula": "Cu2O", "defect": "an interstitial Li", "symbol": "Li_i", "method": "Plane-wave PAW DFT, in a supercell of 120 sites with one k-point away from Γ, Gaussian smearing of 0.01 eV and no symmetry, at 0 K and without vibrations, dispersion or spin–orbit coupling. The starts are the lowest form and the highest saddle of the lowest path for long-range travel that a search with elastic bands had found in r²SCAN, without strain and with an older build. r²SCAN relaxed the atoms to 0.005 eV/Å without strain, and to 0.01 at each strain of the series. The saddle, to twice those forces, came from a minimum-mode search that tested its curvature and order once but not its ends, and was mostly followed by relaxations across that mode and our own Newton steps along it. HSE06, PBEsol and DD-r²SCAN each moved the atoms again, without strain. Each method has its own lattice and elastic constants, and its cutoff's middle is 570 eV in r²SCAN, 510 eV in HSE06, 510 eV in PBEsol and 570 eV in DD-r²SCAN. DD-r²SCAN is a dielectric-dependent global hybrid on r²SCAN, whose 12.1% of exact exchange is the inverse of r²SCAN's optical permittivity. Each relaxed cell was searched for lower electronic states. A strained one starts from the unstrained structure and magnetic order, so another form may come lower under strain. Dipoles come from the stress less the perfect supercell's, averaged over the defect's own symmetry. Charged formation energies have Kumagai and Oba's correction, with r²SCAN's static permittivity and its slope in the strain. Their dipoles take the band edge's own slope, in place of the program's estimated offset. A barrier is a plain difference of energies.", "known_error": "This kind missed its check against measurements. The main methods missed five measured migration volumes, all small, by 93% of their mean size on average. Only one was in a host with a gap, germanium, where r²SCAN has the right sign but over twice the size. No saddle's anisotropy was checked. A migration volume can depend on the supercell's size, mostly in oxides and Ge. In r²SCAN a larger supercell changed 13 of 77 migration volumes by over 10% and 0.5 Å³, with a median of 19% among those. Ten of them were among the 32 in oxides, and two among the five in Ge.", "definitions": "Strain and stress are positive in tension. The conventional cell's a lies along x and its b in the plane of x and y, and tensors are listed as xx, yy, zz, yz, xz and xy. The elastic dipole is minus the formation energy's slope in the strain, with the atoms' chemical potentials fixed. The relaxation volume is that energy's slope in the pressure, where 1 Å³ is 6.24 meV/GPa. It's the crystal's change of volume at a fixed number of sites. An atom's listed neighbours are only its nearest, and may leave out bonds that are over about a tenth longer. A charged defect's values depend on where its electrons go, and have the Fermi level tied to the valence band's top unless they name the conduction band. Where a strain splits either edge, dipoles and slopes take its mean. The barrier is the saddle's energy over the lowest form's, which needn't lie beside it, and leaves out the defect's formation. The migration dipole is the saddle's less the mean over the lowest form's orientations, and a positive migration volume means that pressure raises the barrier. Under biaxial strain the crystal is a film on the named plane with a free face, and under uniaxial stress a bar along the named direction with free sides, both by linear elasticity. Slopes are for the printed orientation under each equivalent plane or direction. The series takes at each sign the one that lowers the energy most, as if the defect could turn, and does so for the form and the saddle separately, so it gives the easiest copy of this hop, which needn't be enough for long-range travel. The barrier's slopes hold only while a strain splits the lowest form's orientations by less than kT.", "notes": ["This charge needn't be the stable one at a given Fermi level.", "HSE06 has no value for the lowest form, since an atom moved 0.78 Å from r²SCAN's structure.", "HSE06 has no value for the saddle, since an atom moved 0.44 Å from r²SCAN's structure."], "host_crystal": {"space_group": "Pn-3m", "a_b_c_Å": {"r²SCAN": [4.247, 4.247, 4.247], "HSE06": [4.282, 4.282, 4.282], "PBEsol": [4.224, 4.224, 4.224], "DD-r²SCAN": [4.249, 4.249, 4.249]}, "volume_per_atom_Å3": {"r²SCAN": 12.77, "HSE06": 13.08, "PBEsol": 12.56, "DD-r²SCAN": 12.78}, "bulk_modulus_GPa": {"r²SCAN": 128, "HSE06": 114, "PBEsol": 132, "DD-r²SCAN": 126}, "elastic_constants_in_r²SCAN_GPa": {"C11": 140, "C12": 122, "C44": 6}, "band_gap_eV": {"r²SCAN": 0.79, "HSE06": 1.97, "PBEsol": 0.56, "DD-r²SCAN": 1.83}, "gap_under_pressure_meV_per_GPa": {"r²SCAN": 18.2, "HSE06": 23.9, "PBEsol": 18.3, "DD-r²SCAN": 20.7}}, "lowest_form": {"charge": 1, "net_spin_μB": 0, "structure_in_r²SCAN": {"point_group_within_0.1_Å": "2", "in_words": "One Li lies between the sites, with 4 O at 2.06 to 2.09 Å, 2 Cu at 2.44 Å and 4 Cu at 2.73 to 2.75 Å. One Cu lies between the sites, with 2 O at 1.98 to 1.99 Å, 1 Cu at 2.36 Å, 1 Li at 2.44 Å and 4 Cu at 2.54 to 2.69 Å. One Cu lies between the sites, with 2 O at 1.98 to 1.99 Å, 1 Cu at 2.36 Å, 1 Li at 2.44 Å and 4 Cu at 2.55 to 2.72 Å. A site of Cu, which in the perfect crystal has 2 neighbours at a mean 1.84 Å, is empty, with 2 O at 1.63 to 1.64 Å from its middle. A site of Cu, which in the perfect crystal has 2 neighbours at a mean 1.84 Å, is empty, with 2 O at 1.62 to 1.65 Å from its middle. The host's other largest moves are O by 0.32 Å, O by 0.32 Å, Cu by 0.31 Å and O by 0.30 Å.", "nearest_atoms_Å": ["Cu 1.76 -1.70 -0.05", "Li -0.03 -0.04 -0.02", "Cu -1.68 1.76 0.07", "O -1.85 -0.01 0.97", "O 0.01 -1.85 -1.00", "O 1.80 -0.01 0.99", "O -0.01 1.80 -1.00", "Cu 3.40 -3.38 -0.04", "Cu -3.37 3.40 0.03", "Cu 2.99 -0.99 2.05", "Cu 0.99 -3.02 -2.09", "Cu -1.00 2.98 -2.06", "Cu -3.04 0.95 2.07", "Cu -1.17 3.29 2.10", "Cu 3.27 -1.19 -2.12", "Cu 1.12 -3.23 2.06", "Cu -1.08 -1.12 2.24", "Cu -3.23 1.10 -2.07", "Cu -1.12 -1.12 -2.28", "Cu 1.11 1.04 -2.27"]}, "Bader_charges_and_volumes_in_r²SCAN": "Li +0.89 e and 3.1 Å³; Cu +0.44 e and 12.6 Å³; Cu +0.44 e and 12.6 Å³; the perfect host's Cu +0.57 e and 13.9 Å³; the perfect host's O -1.15 e and 10.5 Å³", "elastic_dipole_eV": {"r²SCAN": [-6.6, -6.6, -7.3, 0.3, -0.3, -1.5], "PBEsol": [-7.5, -7.5, -8.3, 0.4, -0.4, -1.7], "DD-r²SCAN": [-4.7, -4.7, -5.0, 0.2, -0.2, -1.2]}, "relaxation_volume_Å3": {"r²SCAN": -8.6, "PBEsol": -9.5, "DD-r²SCAN": -6.1}, "relaxation_volume_with_the_Fermi_level_at_the_conduction_band_Å3": {"r²SCAN": -5.7, "PBEsol": -6.6, "DD-r²SCAN": -2.7}}, "saddle": {"charge": 1, "net_spin_μB": 0, "structure_in_r²SCAN": {"point_group_within_0.1_Å": "1", "in_words": "One Li lies between the sites, with 3 O at 1.94 to 2.00 Å, 3 Cu at 2.37 to 2.53 Å and 2 Cu at 2.72 to 2.73 Å. One Cu lies between the sites, with 2 O at 1.99 to 2.03 Å, 1 Cu at 2.33 Å, 1 Li at 2.37 Å, 3 Cu at 2.52 to 2.54 Å and 1 Cu at 2.75 Å. A site of Cu, which in the perfect crystal has 2 neighbours at a mean 1.84 Å, is empty, with 2 O at 1.59 to 1.62 Å from its middle. The host's other largest moves are Cu by 0.62 Å, O by 0.37 Å, Cu by 0.36 Å and Cu by 0.32 Å.", "nearest_atoms_Å": ["Cu 0.66 -0.15 -0.92", "Li -0.66 0.21 1.02", "O -1.01 0.93 -0.80", "O 0.86 -0.98 0.92", "O -1.02 0.94 2.85", "Cu 2.39 -0.09 -2.47", "Cu -2.57 -0.15 2.44", "Cu 0.11 -2.17 -2.33", "Cu 2.02 -2.09 -0.05", "Cu 0.08 2.33 2.19", "Cu -0.08 2.01 -2.02", "Cu 0.00 -2.23 2.00", "Cu -2.17 2.20 -0.10", "Cu 2.20 2.01 -0.19"]}, "Bader_charges_and_volumes_in_r²SCAN": "Li +0.89 e and 3.1 Å³; Cu +0.43 e and 12.5 Å³", "elastic_dipole_eV": {"r²SCAN": [-3.1, -4.2, -3.9, 0.1, -1.5, 0.2], "PBEsol": [-4.5, -5.1, -4.8, 0.6, -1.6, -0.1], "DD-r²SCAN": [-2.8, -3.5, -3.4, 0.0, -1.3, 0.2]}, "relaxation_volume_Å3": {"r²SCAN": -4.7, "PBEsol": -5.9, "DD-r²SCAN": -4.1}, "relaxation_volume_with_the_Fermi_level_at_the_conduction_band_Å3": {"r²SCAN": -1.8, "PBEsol": -3.0, "DD-r²SCAN": -0.7}}, "hop": {"largest_moves_between_its_ends": "Li by (1.1, 1.1, 0.0) Å, Cu by (-0.7, -0.7, 0.0) Å and Cu by (0.6, -0.1, -0.7) Å", "barrier_eV": {"r²SCAN": 0.08, "PBEsol": 0.11, "DD-r²SCAN": 0.03}, "migration_dipole_eV": {"r²SCAN": [3.7, 2.6, 2.9, 0.1, -1.5, 0.2], "PBEsol": [3.3, 2.7, 3.0, 0.6, -1.6, -0.1], "DD-r²SCAN": [2.0, 1.3, 1.4, 0.0, -1.3, 0.2]}, "migration_volume_Å3": {"r²SCAN": 3.9, "PBEsol": 3.6, "DD-r²SCAN": 2.0}, "slopes_of_the_barrier": {"meV_per_%_of_biaxial_strain": {"(0 0 1)": {"r²SCAN": -12, "PBEsol": -7, "DD-r²SCAN": -9}, "(0 1 0)": {"r²SCAN": -21, "PBEsol": -15, "DD-r²SCAN": -11}, "(1 0 0)": {"r²SCAN": 10, "PBEsol": 1, "DD-r²SCAN": 8}}, "meV_per_%_of_strain_under_uniaxial_stress": {"[1 1 0]": {"r²SCAN": -6, "PBEsol": 0, "DD-r²SCAN": -6}, "[1 0 1]": {"r²SCAN": 20, "PBEsol": 25, "DD-r²SCAN": 15}, "[1 0 -1]": {"r²SCAN": -29, "PBEsol": -30, "DD-r²SCAN": -21}, "[1 -1 0]": {"r²SCAN": 1, "PBEsol": -2, "DD-r²SCAN": 0}, "[0 1 1]": {"r²SCAN": 0, "PBEsol": -11, "DD-r²SCAN": 3}, "[0 1 -1]": {"r²SCAN": 4, "PBEsol": 11, "DD-r²SCAN": 2}}}, "classical_rates_with_an_assumed_prefactor_of_1e13_per_s": {"at_400_°C": "A method's barrier is under 3 kT, so such a rate doesn't apply."}}, "agreement_of_the_methods": "Each of the defect's volumes and slopes has 3 methods. Of the 12 that aren't close to zero, they differ on the sign of 1 (the uniaxial slope for the barrier on [0 1 1]), and their range is a median 49% of the largest size.", "series_in_r²SCAN": {"hydrostatic_pressure": {"volume_change_%": [-1.5, 0.0, 1.5], "pressure_GPa": [1.99, 0.0, -1.85], "lowest_form": {"mean_distance_from_Li_to_its_4_nearest_O_Å": [2.032, 2.075, 2.12]}, "saddle": {"mean_distance_from_Li_to_its_3_nearest_O_Å": [1.931, 1.975, 2.033]}, "barrier_eV": [0.136, 0.084, 0.047]}, "biaxial_strain_on_(0 0 1)_unless_another_is_named": {"strain_%": [-2.0, -1.0, 0.0, 1.0, 2.0], "stress_GPa": [-0.95, -0.48, 0.0, 0.48, 0.97], "volume_change_per_unit_strain": 0.25, "lowest_form": {"plane": ["(0 1 0)", "(0 1 0)", null, "(0 0 1)", "(0 0 1)"], "mean_distance_from_Li_to_its_4_nearest_O_Å": [2.069, 2.072, 2.075, 2.091, 2.109]}, "saddle": {"plane": ["(1 0 0)", "(1 0 0)", null, "(0 1 0)", "(0 1 0)"], "mean_distance_from_Li_to_its_3_nearest_O_Å": [1.958, 1.966, 1.975, 1.989, 2.003]}, "barrier_eV": [0.08, 0.083, 0.084, 0.076, 0.065]}, "uniaxial_stress_along_[1 1 0]_unless_another_is_named": {"strain_%": [-1.0, 0.0, 1.0], "stress_GPa": [-0.2, 0.0, 0.2], "volume_change_per_unit_strain": 0.05, "lowest_form": {"direction": ["[1 1 0]", null, "[1 -1 0]"], "mean_distance_from_Li_to_its_4_nearest_O_Å": [2.075, 2.075, 2.082]}, "saddle": {"direction": ["[1 0 1]", null, "[1 0 -1]"], "mean_distance_from_Li_to_its_3_nearest_O_Å": [1.975, 1.975, 1.982]}, "barrier_eV": [0.085, 0.084, 0.081]}}, "run_times": ["r²SCAN relaxation and search for lower states of the perfect supercell, in the DFT code (120 atoms): 319 s on 8 vCPUs (AMD EPYC).", "r²SCAN relaxation and search for lower states, in the DFT code (121 atoms): 676 s on 8 vCPUs (Intel Xeon).", "r²SCAN relaxations and searches for lower states under strain of the perfect supercell, in the DFT code, 8 runs (120 atoms): 591 to 1,272 s each on 8 vCPUs (AMD EPYC, Intel Xeon).", "r²SCAN relaxations and searches for lower states under strain, in the DFT code (121 atoms): 2,383 s on 8 vCPUs (Intel Xeon).", "r²SCAN saddle search and search for lower states, in the DFT code (121 atoms): 3,607 s on 8 vCPUs (Intel Xeon).", "r²SCAN saddle searches and searches for lower states under strain, in the DFT code (121 atoms): 2,470 s on 8 vCPUs (Intel Xeon).", "HSE06 relaxation and search for lower states of the perfect supercell, in the DFT code (120 atoms): 37 s on one H200.", "HSE06 relaxation and search for lower states, in the DFT code (121 atoms): 43 s on one H200.", "HSE06 saddle search and search for lower states, in the DFT code (121 atoms): 86 s on one H200.", "PBEsol relaxation and search for lower states of the perfect supercell, in the DFT code (120 atoms): 108 s on 8 vCPUs (AMD EPYC).", "PBEsol relaxation and search for lower states, in the DFT code (121 atoms): 114 s on 8 vCPUs (AMD EPYC).", "PBEsol saddle search and search for lower states, in the DFT code (121 atoms): 178 s on 8 vCPUs (AMD EPYC).", "DD-r²SCAN relaxation and search for lower states of the perfect supercell, in the DFT code (120 atoms): 50 s on one H100.", "DD-r²SCAN relaxation and search for lower states, in the DFT code (121 atoms): 47 s on one H200.", "DD-r²SCAN saddle search and search for lower states, in the DFT code (121 atoms): 92 s on one H200."]}